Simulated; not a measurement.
{"what": "The passage of one Au atom through monolayer 1H-MoSe₂ with one Se vacancy in the upper face.", "series": ["Metals through monolayer 1H-MoSe₂ with one Se vacancy in the upper face (the metal changes)", "Au through openings in monolayer 1H-MoSe₂ (the opening changes)", "Au through sheets with one chalcogen vacancy in the upper face (the sheet changes)"], "method": "Plane-wave PAW DFT in our DFT code, with a smooth cutoff about 450 eV, Gaussian smearing of 0.01 eV, a dipole correction and a search for lower electronic states at each minimum and top. Structures, and every value that names no other method, are from r²SCAN+rVV10 on Γ alone, at its own lattice constant. The values of HSE06+rVV10, rev-vdW-DF2, RPBE are single points at those structures, and not their own minima or saddles. HSE06's rVV10 has our DFT code's own fitted damping. RPBE has no dispersion. Each value under energies includes the change that r²SCAN+rVV10 gave on a Γ-centred 3×3 k-mesh. The periodic cell is neutral, with one guest, and the sheet free-standing, with no substrate, metal film or field. Energies are static, with no zero-point or thermal terms, and with collinear spin and no spin–orbit coupling.", "search": "The learned potential PET-MAD-S 1.6 proposed the structures: it dropped the atom on up to ten spots of each face (or of one, where they're alike) and put it at 16 random places in the sheet, all within 2.5 Å of the defect's middle, and relaxed 7 ways through, of which 3 had their minima relaxed in DFT. The minima and tops given here were then relaxed in r²SCAN+rVV10, with every atom free and the cell fixed, the tops by a climbing elastic band. The atom was also dropped into the widest channel in r²SCAN+rVV10 itself. The path is the lowest over all those hops, which may be joined through copies by symmetry. Hops that looked far lower than the highest weren't climbed. No path was tried on which the atom stays behind in place of one of the sheet's, so a lower route may exist.", "lab_check": "The barriers are unchecked, as we found no measured one for a metal's passage through a known opening. Against related measurements, mostly on supported sheets or bulk crystals, r²SCAN+rVV10 missed two of our marks. Taking a top under the free atom's energy plus 0.3 eV as passable, it gave 4 of 5 reported outcomes (3 of them inferred with DFT's help), but not the only one that was blocked, Au at bilayer silica. For K on graphene it gave a binding 46% (0.46 eV) stronger, and a height just over 7% lower, than those on graphite, against marks of 25% and 7%. It met our marks on 6 bond lengths in graphene's holes (1.2% off on average; 4 are EXAFS fits of N-doped carbon powders) and on adatoms' sites and magnetism (5 of 6 right, but not Co's site).", "known_errors": "The search can miss a lower path or minimum. A second one, with other random starts and twice the effort, moved 5 of 58 random cases' barriers by over 0.1 eV: one down by 0.4 eV (53%), and four up by 8 to 14%. Another learned potential led DFT to a barrier over 0.1 eV lower in 2 of 27 (by 4 to 5%), and to such a deeper minimum in 1 of 28 (by 7% of its binding). Cells about twice as large moved 10 barriers by 0.05 eV on average (1.5% of their mean, but 45% of the smallest), and their binding energies by up to 7%, though the cases that depend most on the k-mesh weren't among them. In 4 cases VASP, on the same structures, differed by up to 0.02 eV in the barrier (at most 8%) and up to 0.13 eV in the binding energy (29% of that one).", "definitions": "A minimum counts if the guest has pulled none of the sheet's atoms from its place and lies within 3.3 Å of the defect's axis, or else only where no other was found. A landing is the lowest such one that an atom dropped from that side relaxed into, which can lie within the sheet, or at which the proposed paths stopped at over 2.2 Å from the middle on that side, if the way from there has the same top. A barrier is the path's top over that landing, so it leaves out the energy to get away again afterwards. The binding energy is the free atom's and the empty sheet's, less that of the deepest minimum that counts, which needn't lie on the path. A height is over the sheet's middle plane, as that lies about the atom. The solid metal is fcc Au.", "empty_sheet": {"cell": "Mo27Se53", "unstrained_lattice_constant_A": 3.304, "faces_are_alike": false, "widest_straight_channel_radius_to_the_nuclei_A": 1.83, "cell_moment_muB": {"r²SCAN+rVV10": 0.0, "HSE06+rVV10": 0.0, "rev-vdW-DF2": 0.0, "RPBE": 0.0}, "highest_filled_and_lowest_empty_level_from_the_upper_vacuum_eV": {"r²SCAN+rVV10": [-5.6, -4.42], "HSE06+rVV10": [-5.84, -4.23]}, "about": "This is the lowest form that was found from starts near the plain cut. One whose atoms have hopped to other sites could be lower.", "largest_move_as_the_opening_relaxed_A": 0.16}, "free_atom_moment_muB": {"r²SCAN+rVV10": 1.0, "HSE06+rVV10": 1.0, "rev-vdW-DF2": 1.0, "RPBE": 1.0}, "energies": {"barrier_from_above_eV": {"r²SCAN+rVV10": 5.24, "HSE06+rVV10": 5.32, "rev-vdW-DF2": 5.13, "RPBE": 5.01}, "barrier_from_below_eV": {"r²SCAN+rVV10": 2.83, "HSE06+rVV10": 2.75, "rev-vdW-DF2": 3.02, "RPBE": 3.3}, "binding_energy_eV": {"r²SCAN+rVV10": 3.46, "HSE06+rVV10": 3.47, "rev-vdW-DF2": 3.07, "RPBE": 2.05}, "top_over_the_free_atom_eV": {"r²SCAN+rVV10": 1.78, "HSE06+rVV10": 1.85, "rev-vdW-DF2": 2.06, "RPBE": 2.96}, "deepest_minimum_over_the_solid_metal_eV": {"r²SCAN+rVV10": 0.36}, "top_over_the_solid_metal_eV": {"r²SCAN+rVV10": 5.6}, "deepest_minimum_over_an_adatom_on_the_perfect_sheet_eV": {"r²SCAN+rVV10": -2.42, "HSE06+rVV10": -2.58, "rev-vdW-DF2": -2.13, "RPBE": -1.73}, "top_over_an_adatom_on_the_perfect_sheet_eV": {"r²SCAN+rVV10": 2.82, "HSE06+rVV10": 2.74, "rev-vdW-DF2": 3.0, "RPBE": 3.29}}, "agreement": {"barrier_from_above": "The 4 functionals span 0.31 eV (6% of r²SCAN+rVV10's value), and agree on the sign.", "binding_energy": "The 4 functionals span 1.42 eV (41% of r²SCAN+rVV10's value), and agree on the sign.", "top_over_the_free_atom": "The 4 functionals span 1.18 eV (66% of r²SCAN+rVV10's value), and agree on the sign."}, "rates": {"about": "log₁₀ of the passages a second of an atom at the upper landing, by Arrhenius's law with an assumed, and not calculated, attempt frequency of 10¹³ per second. It leaves out getting away on the far side, and the atom's leaving by easier ways.", "at_100_C": {"r²SCAN+rVV10": -57.8, "HSE06+rVV10": -58.9, "rev-vdW-DF2": -56.3, "RPBE": -54.7, "spread_in_decades": 4.2}, "at_400_C": {"r²SCAN+rVV10": -26.2, "HSE06+rVV10": -26.8, "rev-vdW-DF2": -25.4, "RPBE": -24.5, "spread_in_decades": 2.3}}, "landing_from_above": {"height_A": 1.88, "nearest_neighbours_A": {"Mo": [2.7, 2.7, 2.76]}, "guest_hirshfeld_moment_muB": 0.1, "guest_bader_charge_e": -0.31, "largest_move_of_a_sheet_atom_A": 0.17, "cell_moment_muB": {"r²SCAN+rVV10": 1.0, "HSE06+rVV10": 1.0, "rev-vdW-DF2": 1.0, "RPBE": 1.0}, "highest_filled_and_lowest_empty_level_from_the_upper_vacuum_eV": {"r²SCAN+rVV10": [-4.7, -4.4], "HSE06+rVV10": [-5.06, -4.27]}}, "landing_from_below": {"height_A": -3.73, "nearest_neighbours_A": {"Se": [2.77, 2.78, 2.85]}, "guest_hirshfeld_moment_muB": 0.5, "guest_bader_charge_e": -0.07, "largest_move_of_a_sheet_atom_A": 0.02, "cell_moment_muB": {"r²SCAN+rVV10": 1.0, "HSE06+rVV10": 1.0, "rev-vdW-DF2": 1.0, "RPBE": 1.0}, "highest_filled_and_lowest_empty_level_from_the_upper_vacuum_eV": {"r²SCAN+rVV10": [-5.02, -4.56], "HSE06+rVV10": [-5.1, -4.37]}}, "top_of_the_path": {"height_A": -1.61, "nearest_neighbours_A": {"Se": [2.33, 2.57, 2.75], "Mo": [2.53, 2.9, 3.06]}, "guest_hirshfeld_moment_muB": 0.04, "guest_bader_charge_e": -0.29, "sheet_bonds_opened": ["Mo–Se from 2.49 to 4.68 Å"], "largest_move_of_a_sheet_atom_A": 1.38, "cell_moment_muB": {"r²SCAN+rVV10": 1.0, "HSE06+rVV10": 1.0, "rev-vdW-DF2": 1.0, "RPBE": 1.0}, "highest_filled_and_lowest_empty_level_from_the_upper_vacuum_eV": {"r²SCAN+rVV10": [-5.25, -4.93], "HSE06+rVV10": [-5.47, -4.91]}, "energy_of_bending_the_sheet_alone_eV": 5.41}, "path": {"about": "From above to below, in r²SCAN+rVV10, without the finer mesh. Energies count from the landing from above, and the images' include the smearing's entropy.", "steps": [{"minimum_eV": 0.0, "height_A": 1.88, "nearest_neighbours_A": {"Mo": [2.7, 2.7, 2.76]}}, {"hop": "climbed", "top_eV": 5.2, "images_height_A": [1.88, 1.33, 0.86, -0.75, -1.61, -2.45, -2.96, -3.66, -3.93], "images_eV": [0.0, 2.5, 3.0, 4.14, 5.2, 4.19, 3.22, 2.71, 2.51], "images_cell_moment_muB": [1.0, 1.0, 1.0, 1.0, 1.0, 1.0, 1.0, 1.0, 1.0]}, {"minimum_eV": 2.51, "height_A": -3.93, "nearest_neighbours_A": {"Se": [2.38]}}, {"hop": "climbed", "top_eV": 2.54, "images_height_A": [-3.93, -3.96, -4.01, -4.02, -3.73], "images_eV": [2.51, 2.54, 2.45, 2.46, 2.42], "images_cell_moment_muB": [1.0, 1.0, 1.0, 1.0, 1.0]}, {"minimum_eV": 2.42, "height_A": -3.73, "nearest_neighbours_A": {"Se": [2.77, 2.78, 2.85]}}], "crosses_this_far_from_the_axis_A": 1.1, "higher_paths_tops_eV": [5.24, 5.25]}, "structures": {"about": "Cartesian positions in Å, from r²SCAN+rVV10, of the guest and of 24 of the sheet's atoms about its way.", "cell": [[14.866, 8.583, 0.0], [-14.866, 8.583, 0.0], [0.0, 0.0, 17.0]], "empty": ["Mo 3.26 -1.88 -0.04", "Mo 1.57 0.90 -0.10", "Se 3.19 0.00 1.62", "Se 3.29 0.02 -1.70", "Se -4.94 2.85 1.67", "Se -4.96 2.86 -1.64", "Mo -1.57 0.90 -0.10", "Se 0.00 0.00 -1.81", "Mo -3.29 3.79 0.00", "Se -1.60 2.76 1.62", "Se -1.66 2.84 -1.70", "Mo 0.00 3.77 -0.04", "Se 1.60 2.76 1.62", "Se 1.66 2.84 -1.70", "Mo -1.64 -4.75 0.00", "Mo -3.26 -1.88 -0.04", "Se -1.59 -2.76 1.62", "Se -1.63 -2.86 -1.70", "Mo 0.00 -1.81 -0.10", "Se 1.59 -2.76 1.62", "Se 1.63 -2.86 -1.70", "Mo -4.93 0.95 0.00", "Se -3.19 0.00 1.62", "Se -3.29 0.02 -1.70"], "landing_from_above": ["Au -0.01 0.01 1.86", "Mo 3.28 -1.90 -0.01", "Mo 1.68 0.93 -0.03", "Se 3.29 -0.02 1.66", "Se 3.31 0.01 -1.68", "Se -4.95 2.86 1.64", "Se -4.96 2.86 -1.66", "Mo -1.72 0.99 -0.08", "Se -0.01 0.01 -1.65", "Mo -3.30 3.82 -0.01", "Se -1.65 2.83 1.64", "Se -1.66 2.89 -1.71", "Mo 0.00 3.79 -0.01", "Se 1.63 2.82 1.65", "Se 1.66 2.85 -1.67", "Mo -1.65 -4.76 0.01", "Mo -3.29 -1.89 -0.01", "Se -1.62 -2.82 1.65", "Se -1.64 -2.86 -1.67", "Mo 0.04 -1.92 -0.03", "Se 1.66 -2.84 1.66", "Se 1.65 -2.87 -1.68", "Mo -4.96 0.95 -0.01", "Se -3.28 0.01 1.64", "Se -3.33 0.00 -1.70"], "landing_from_below": ["Au -1.79 -1.02 -3.79", "Mo 3.26 -1.88 -0.04", "Mo 1.58 0.91 -0.09", "Se 3.19 0.00 1.62", "Se 3.30 0.03 -1.70", "Se -4.94 2.86 1.68", "Se -4.96 2.87 -1.64", "Mo -1.57 0.90 -0.11", "Se 0.00 0.00 -1.82", "Mo -3.29 3.79 0.00", "Se -1.59 2.75 1.61", "Se -1.67 2.84 -1.71", "Mo 0.00 3.77 -0.04", "Se 1.60 2.76 1.62", "Se 1.67 2.84 -1.70", "Mo -1.64 -4.76 0.01", "Mo -3.26 -1.88 -0.05", "Se -1.59 -2.76 1.61", "Se -1.63 -2.86 -1.71", "Mo -0.01 -1.81 -0.11", "Se 1.59 -2.76 1.61", "Se 1.63 -2.86 -1.71", "Mo -4.94 0.96 0.01", "Se -3.19 0.00 1.61", "Se -3.29 0.02 -1.71"], "top_of_the_path": ["Au -1.02 0.39 -1.77", "Mo 3.41 -1.97 -0.20", "Mo 1.74 0.69 -0.48", "Se 3.19 -0.07 1.42", "Se 3.64 -0.05 -1.87", "Se -4.98 2.88 1.76", "Se -4.98 2.89 -1.48", "Mo -2.22 1.27 0.28", "Se 0.92 -0.48 -2.72", "Mo -3.31 3.96 0.14", "Se -1.65 3.01 1.88", "Se -1.79 3.03 -1.62", "Mo -0.07 3.79 0.00", "Se 1.54 2.51 1.42", "Se 1.59 2.86 -1.78", "Mo -1.62 -4.69 -0.05", "Mo -3.32 -1.82 -0.01", "Se -1.39 -2.57 1.39", "Se -1.67 -2.83 -1.79", "Mo 0.30 -1.87 -0.51", "Se 1.66 -2.73 1.41", "Se 1.88 -3.13 -1.90", "Mo -5.07 0.90 0.14", "Se -3.47 -0.10 1.88", "Se -3.56 0.03 -1.67"]}, "run_times": ["relaxation with r²SCAN+rVV10 in our DFT code (3 atoms): 7 s on 8 vCPUs (AMD EPYC).", "starting structures, relaxed by the learned potential PET-MAD-S 1.6 (80 atoms): 46 s on 4 vCPUs (AMD EPYC).", "r²SCAN+rVV10 relaxations in our DFT code, with searches for lower electronic states, 24 runs (80 to 81 atoms): 147 to 655 s each on 16 vCPUs (AMD EPYC, Intel Xeon).", "a search for resting places and paths, by the learned potential PET-MAD-S 1.6 (81 atoms): 1,266 s on 8 vCPUs (AMD EPYC).", "r²SCAN+rVV10 climbing elastic band in our DFT code, with a search for lower electronic states at its top, 4 runs (81 atoms): 2,520 to 7,634 s each on 16 vCPUs (AMD EPYC, Intel Xeon).", "single points in our DFT code, with searches for lower electronic states, by r²SCAN+rVV10, rev-vdW-DF2, RPBE, 5 runs (1 to 81 atoms): 32 to 1,372 s each on 16 vCPUs (AMD EPYC).", "HSE06+rVV10 single point in our DFT code, started from r²SCAN+rVV10's, with searches for lower electronic states, 4 runs (1 to 81 atoms): 14 to 89 s each on one H200.", "single points in our DFT code, with searches for lower electronic states, by r²SCAN+rVV10 (80 atoms): 659 s on 16 vCPUs (AMD EPYC).", "HSE06+rVV10 single point in our DFT code, started from r²SCAN+rVV10's, with searches for lower electronic states (80 atoms): 50 s on one H100.", "r²SCAN+rVV10 relaxation of the solid metal in our DFT code (1 atoms): 7 s on 8 vCPUs (AMD EPYC)."]}